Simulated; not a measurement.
{"formula": "FeRh4Ir4", "space_group": "I4/mmm", "property": "orbital make-up of the electronic states", "method": {"name": "r²SCAN, with Löwdin's projections of the states", "program": "our DFT code", "known_error": "In our tests on 61 crystals, our DFT code and VASP agreed within 0.05 eV on a centre and 1 point on a share nine times in ten, but another choice of orbitals often changes a share by 10 to 60% of itself, and typically moves a centre by 0.1 eV, or by 0.3 for an early metal's d and 0.7 for a metal's p."}, "notes": ["Our DFT code projects the states on free atoms' orbitals, made orthogonal by Löwdin's method, and our own script averages over energy, so counts and shares are approximate.", "A shell's centre is the mean energy of the middle 80% of its filled states, over all its element's atoms, and its marks are the means around their 10% and 90% points. Its count includes its share of the bonds, so a formally empty shell has one too.", "Energies are from the Fermi level, and states are counted down to −12 eV. A shell may have gaps between its marks, so its centre is a mean and needn't be a level. Weight in a distant band can pull a mark far out, and the centre too.", "Densities of states are of both spins, and are converged to about 5%, except beside narrow peaks and in dips. Those at the Fermi level are averaged over about 0.1 eV, so beside a steep edge they take in its tail.", "The rest of the states lies in shells that aren't named, such as most elements' outer s, or in no orbital, as between the atoms. Most metals' empty p shells aren't projected on, so their neighbours' counts and shares take in part of that weight.", "These states are calculated without spin–orbit coupling, which would split Ir 5d.", "The remaining notes are on the crystal's structure and ground state.", "r²SCAN puts the magnetic metals Cr, Fe and Co too low in energy beside many of their compounds, so one that has been made can seem unstable, most of all where that element is among its competing phases.", "r²SCAN can give a metal moments that are too large, or that the real one lacks, and can choose the wrong order."], "structure": {"cell": {"a": 8.077, "c": 3.799}, "sites": [["Fe", "2a", 0, 0, 0], ["Rh", "8i", 0.3298, 0, 0], ["Ir", "8h", 0.3347, 0.3347, 0]], "relaxed_in": "r²SCAN", "starting_structure": "a calculated one from the Alexandria database"}, "values": {"filled_shells": {"Fe 3d": {"electrons_per_atom": 6.5, "centre_eV": -3.56, "lower_mark_eV": -5.9, "upper_mark_eV": -1.0}, "Rh 4d": {"electrons_per_atom": 8.2, "centre_eV": -3.16, "lower_mark_eV": -6.0, "upper_mark_eV": -0.7}, "Ir 5d": {"electrons_per_atom": 7.8, "centre_eV": -3.8, "lower_mark_eV": -6.3, "upper_mark_eV": -0.9}}, "states_at_the_fermi_level_per_eV_per_atom": 1.08, "mean_states_per_eV_per_atom_in_ranges_from_the_fermi_level": {"−1.5 to 0 eV": 1.09, "−0.3 to 0 eV": 0.97, "0 to 0.3 eV": 1.01, "0 to 1.5 eV": 1.12}, "shares_at_the_fermi_level_percent": {"Rh 4d": 45, "Ir 5d": 43, "Fe 3d": 6, "the rest": 6}, "states_at_the_fermi_level_per_eV_per_atom_of_its_element": {"Fe 3d": 0.58, "Rh 4d": 1.09, "Ir 5d": 1.05}}, "ground_state": {"method": "r²SCAN", "program": "our DFT code", "energy_above_hull_meV_per_atom": 23, "magnetic_order": "ferromagnetic"}, "notes_on_the_results": {"notes": ["Within 1.5 eV of the Fermi level the density of states, per eV and atom and averaged over about 0.1 eV, is highest (1.48) at +1.05 eV. Within 1.5 eV of the Fermi level it is lowest (0.57) at the upper end of that range."]}, "run_times": {"this_property": ["Our DFT code, r²SCAN single point with density of states (9 atoms, 10×10×10 k-mesh, 19×19×19 k-mesh for the density of states, spin-polarised): 69 s on 16 vCPUs (AMD EPYC)."]}}